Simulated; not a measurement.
{"formula": "SiC", "space_group": "R3m", "property": "Seebeck coefficient against doping and temperature", "of": {"carriers": "electrons"}, "method": {"name": "Boltzmann equation at a constant relaxation time, on HSE06's bands with spin–orbit coupling, as our own script fitted them to its levels and r²SCAN's", "program": "The DFT code and BoltzTraP2 26.3.1", "known_error": "In our only tests with gaps over 1 eV in r²SCAN, on three oxides and TiCoSb, whose gaps reach 2.2 eV, it fell short of all 14 measured coefficients, typically by a third. Our checks add no k-points between the lines that a note describes, so a value can occasionally be off by several times what they show, above all where many bands cross near an edge, as in a supercell."}, "notes": ["Each mass is that of one parabolic band with as many electrons and the same conductivity or Seebeck coefficient.", "The values without an axis are for grains of all orientations side by side.", "While one sign of carrier conducts, the coefficient depends on how the relaxation time changes with energy, and not on its length. The second set of values has scattering in proportion to the density of states, which in doped crystals missed measurements by more, nearly always falling short, and sometimes had the wrong sign.", "The highest power factor is sought among the dopings of 10¹⁷ to 10²¹ per cm³ that give the coefficient the carriers' own sign, and leave the Fermi level within 0.5 eV of the gap.", "Doping only moves the Fermi level in the static crystal's bands, which is crude at 10²¹ per cm³. Phonon drag and polarons are left out, and whether the crystal can be so doped or so heated isn't calculated.", "The remaining notes are on the crystal's structure and ground state.", "The gap in r²SCAN is typically 20 to 30% too narrow, by our tests."], "structure": {"cell": {"a": 3.078, "c": 128.413}, "sites": [["Si", "3a", 0, 0, 0], ["Si", "3a", 0, 0, 0.0392], ["Si", "3a", 0, 0, 0.0785], ["Si", "3a", 0, 0, 0.1569], ["Si", "3a", 0, 0, 0.1961], ["Si", "3a", 0, 0, 0.2745], ["Si", "3a", 0, 0, 0.3137], ["Si", "3a", 0, 0, 0.3922], ["Si", "3a", 0, 0, 0.451], ["Si", "3a", 0, 0, 0.5098], ["Si", "3a", 0, 0, 0.5686], ["Si", "3a", 0, 0, 0.6275], ["Si", "3a", 0, 0, 0.6863], ["Si", "3a", 0, 0, 0.7647], ["Si", "3a", 0, 0, 0.804], ["Si", "3a", 0, 0, 0.8824], ["Si", "3a", 0, 0, 0.9216], ["C", "3a", 0, 0, 0.0147], ["C", "3a", 0, 0, 0.0539], ["C", "3a", 0, 0, 0.0932], ["C", "3a", 0, 0, 0.1716], ["C", "3a", 0, 0, 0.2108], ["C", "3a", 0, 0, 0.2892], ["C", "3a", 0, 0, 0.3285], ["C", "3a", 0, 0, 0.4069], ["C", "3a", 0, 0, 0.4658], ["C", "3a", 0, 0, 0.5246], ["C", "3a", 0, 0, 0.5834], ["C", "3a", 0, 0, 0.6422], ["C", "3a", 0, 0, 0.701], ["C", "3a", 0, 0, 0.7794], ["C", "3a", 0, 0, 0.8187], ["C", "3a", 0, 0, 0.8971], ["C", "3a", 0, 0, 0.9363]], "relaxed_in": "r²SCAN", "starting_structure": "a calculated one from the Materials Project"}, "values": {"net_doping_per_cm3": [1e+18, 1e+19, 1e+20, 1e+21], "seebeck_coefficient_microvolt_per_K": {"300 K": [-520, -324, -146, -38], "600 K": [-612, -415, -223, -71], "900 K": [-664, -466, -271, -99]}, "seebeck_coefficient_with_scattering_by_density_of_states_microvolt_per_K": {"300 K": [-472, -277, -108, -30], "600 K": [-562, -365, -178, -54], "900 K": [-616, -419, -227, -77]}, "seebeck_coefficient_by_axis_microvolt_per_K": {"a": {"300 K": [-517, -321, -143, -40], "600 K": [-611, -414, -223, -73], "900 K": [-665, -467, -272, -101]}, "c": {"300 K": [-617, -415, -193, null], "600 K": [null, null, null, null], "900 K": [null, null, null, null]}}, "conductivity_over_relaxation_time_1e18_per_ohm_m_s": {"300 K": [0.056, 0.56, 5.6, 54], "600 K": [0.056, 0.56, 5.6, 53], "900 K": [0.055, 0.55, 5.5, 52]}, "conductivity_over_relaxation_time_by_axis_1e18_per_ohm_m_s": {"a": {"300 K": [0.081, 0.81, 8.0, 78], "600 K": [0.08, 0.8, 7.9, 77], "900 K": [0.079, 0.79, 7.8, 76]}, "c": {"300 K": [0.0053, 0.056, 0.86, null], "600 K": [null, null, null, null], "900 K": [null, null, null, null]}}, "fermi_level_above_the_conduction_band_bottom_eV": {"300 K": [-0.09, -0.03, 0.05, 0.28], "600 K": [-0.24, -0.12, 0.02, 0.27], "900 K": [-0.41, -0.23, -0.03, 0.26]}, "conductivity_mass_in_electron_masses": {"300 K": [0.51, 0.51, 0.5, 0.52], "600 K": [0.5, 0.5, 0.5, 0.53], "900 K": [0.51, 0.51, 0.51, 0.54]}, "seebeck_mass_in_electron_masses": {"300 K": [1.2, 1.2, 1.3, 1.3], "600 K": [1.3, 1.3, 1.3, 1.2], "900 K": [1.2, 1.2, 1.2, 1.2]}, "highest_power_factor_over_relaxation_time_1e10_W_per_m_K2_s": {"300 K": 12, "600 K": 34, "900 K": 57}, "doping_at_that_power_factor_per_cm3": {"300 K": 1e+20, "600 K": 3e+20, "900 K": 5e+20}, "seebeck_coefficient_at_that_power_factor_microvolt_per_K": {"300 K": -123, "600 K": -133, "900 K": -148}, "gap_of_these_bands_eV": 2.88}, "ground_state": {"method": "r²SCAN", "program": "dft", "energy_above_hull_meV_per_atom": 0, "magnetic_order": "none"}, "notes_on_the_results": {"notes": ["The bands are r²SCAN's, corrected by a fit to HSE06's own levels at 38 k-points. Near the edges the fit misses a point that is left out of it by about 1 meV, on average.", "The bands have a gap of 2.88 eV, against a gap of 2.35 eV in r²SCAN with spin–orbit coupling.", "The sums count the calculated bands' states within 1.2 eV of the band edges, with BoltzTraP2's limit on the Fermi function's argument (fd._FD_XMAX) set to 60. For the second set, our script finds the mean squared velocity at each energy in bins of 0.005 meV, on up to eight randomly shifted k-meshes.", "BoltzTraP2 interpolated the bands from 431 k-points that symmetry leaves distinct, and misses further points near the edges by about 4 meV. The crystal's lattice planes lie up to 42.8 Å apart, so each k-point near a band edge was put on a line of 16 across the zone, at right angles to those planes. As a check, the sums were repeated with lines of half as many, and with a Fourier series that is smoother from one line to the next, each time with other random shifts. That changes the given tables of Seebeck coefficients and conductivities by 5% or less, with a coefficient's size taken as at least 86 μV/K and at most 500. Any that it changes by over 5%, or doesn't give, is null, as is an axis's coefficient wherever its conductivity is. So is any mass or power factor that rests on one, or itself changes by over 10%, or whose best doping isn't settled."]}, "run_times": {"this_property": ["r²SCAN+SOC single point with band energies, 4 runs (34 atoms, 64 k-points): from 20 s (bands at 8 k-points) to 68 s (bands at 66 k-points) on 16 vCPUs (AMD EPYC), summing to 2.7 min.", "Gaussian-process model of a hybrid's correction to the bands, 3 runs: 1 s each on 4 vCPUs (AMD EPYC), summing to 3 s.", "HSE06+SOC single point with band energies, 5 runs (34 atoms, 49 k-points, bands at 6 k-points, light settings): 3.7 to 4.2 min each on 32 vCPUs (AMD EPYC), summing to 20 min.", "r²SCAN+SOC single point with band energies, 4 runs (34 atoms, 64 k-points, bands at 91 k-points): 4.5 to 6.8 min each on 16 vCPUs (Intel Xeon), summing to 21 min.", "BoltzTraP2, band interpolation and Boltzmann transport (34 atoms, 82 bands, 431 irreducible k-points): 13 min on 16 vCPUs (AMD EPYC).", "BoltzTraP2, band interpolation and Boltzmann transport, 2 runs (34 atoms, 82 bands): 2.6 min (223 irreducible k-points) and 12 min (431 irreducible k-points) on 4 vCPUs (AMD EPYC).", "Together these used 21 vCPU-hours."]}}